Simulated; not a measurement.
{"formula": "Ca2AsP", "space_group": "P3m1", "property": "Bader charges", "method": {"name": "r²SCAN+rVV10, with Bader's analysis of the density", "program": "our DFT code", "known_error": "In our tests on over 100 crystals, our DFT code's and VASP's mean charges of an element differed by 0.01 e in the median, and by about 0.3 e at most, in perchlorates, where our DFT code's match a calculation with all the electrons."}, "notes": ["A Bader charge is not an oxidation state: in a salt it's usually smaller, and in an alloy it also counts how the atoms share the space.", "Our own script averages the atoms' charges, and gives any maximum of the density on a bond between two like atoms of a non-metal or metalloid to those atoms."], "caution": "The crystal's structure or ground state is in some doubt; see the notes after the results.", "structure": {"cell": {"a": 4.504, "c": 5.681}, "sites": [["Ca", "1a", 0, 0, 0], ["Ca", "1b", "1/3", "2/3", 0.4868], ["As", "1c", "2/3", "1/3", 0.7154], ["P", "1c", "2/3", "1/3", 0.2746]], "relaxed_in": "r²SCAN+rVV10", "starting_structure": "a calculated one from the Alexandria database"}, "values": {"mean_charges_e": {"Ca": 1.42, "As": -1.34, "P": -1.49}, "mean_basin_volumes_Å3": {"Ca": 14.5, "As": 36.1, "P": 34.7}}, "ground_state": {"method": "r²SCAN+rVV10", "program": "our DFT code", "energy_above_hull_meV_per_atom": 38, "magnetic_order": "none"}, "notes_on_the_results": {"notes": ["The remaining notes are on the crystal's structure and ground state.", "Another structure of this formula, one from Alexandria in space group P-6m2, lies 21 meV per atom below the crystal.", "In r²SCAN+rVV10, a gap as narrow as this crystal's is often half the real one, or less."]}, "run_times": {"this_property": ["Our DFT code, r²SCAN+rVV10 single point with Bader charges (4 atoms, 448 k-points): 9 s on 4 vCPUs (AMD EPYC)."]}}